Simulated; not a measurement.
{"property": "capture of carriers at a defect's level", "host": "α-Al₂O₃", "formula": "Al2O3", "space_group": "R-3c", "defect": "Ga on a site of Al next to a vacancy of O", "symbol": "Ga_Al–v_O", "level": "(-1/-2)", "series": ["Capture at the levels of Ga_Al–v_O in α-Al₂O₃", "Capture at the (-1/-2) level of Ga_Al in α-Al₂O₃, alone and with a neighbouring defect", "Capture at the (-1/-2) level of v_O in α-Al₂O₃, alone and with a neighbouring defect"], "method": "Every value is calculated by DFT, and not measured, in our plane-wave PAW DFT code. Each is under its method's name: the screened hybrid HSE06; DD-r²SCAN, which is r²SCAN with a share of 1/ε∞ = 0.322 of unscreened exact exchange; the middle-range hybrid HISS; or plain r²SCAN, whose gap is too narrow. The cell has 190 sites, on r²SCAN's lattice, with one mean-value k-point and smooth cutoffs centred on 510 eV (HSE06 and HISS) and 540 eV (DD-r²SCAN and r²SCAN). Each charge's start came from a search of many sites, shapes and spins in r²SCAN and HSE06, on an earlier build. HSE06 relaxed those starts. To find two states that a downhill path joins, one charge's structure is then given the other charge and relaxed. Each method relaxed both states at those spins, and followed each along the line through the minima, with closed shells kept unpolarised. Lower electronic states were searched for at both minima's structures, and not at the other points. The points take a looser SCF tolerance than the default, which moved a test's energy by under 0.2 meV. Where the carrier leaves its orbital on the defect, the difference of the two curves is extended as a straight line. Levels have Kumagai and Oba's correction (Phys. Rev. B 89, 195205), and count from that method's own band edges. The ions beyond the cell are added, as a second vibration that a point charge displaces, to the relaxation energies, Huang–Rhys factors, light, barriers and cross-sections. Cross-sections follow Alkauskas, Yan and Van de Walle (Phys. Rev. B 90, 075202), on each method's anharmonic curves. All take HSE06's electron–phonon coupling with the bands within 26 meV of the edge, uncorrected for the cell's charge, and a point charge's Sommerfeld factor at HSE06's harmonic mean mass. That analysis is by our own code. There is no spin–orbit coupling, dispersion term, vibrational entropy or narrowing of the gap by vibrations.", "lab_check": {"result": "This kind missed most of the marks that were set before it was compared with measurements. Only its levels passed. The figures are HSE06's, mostly for Si, Ge and GaN, and no gate oxide or silicon nitride was checked.", "levels": "Passed in HSE06 and DD-r²SCAN, and missed in the other two. 55 of 57 were found, and missed by 0.13 eV on average (10% of the gap), and by up to 0.67. DD-r²SCAN's missed by 0.13, HISS's by 0.18 and r²SCAN's by 0.28. Differences within a host missed by 0.14 eV, which is 90% of their mean size, though those over 0.2 eV had the right sign in 93% of pairs. The only three in oxides (Ga₂O₃ and ZnO) were all about 0.4 eV too shallow (34 to 71% of their depth). HSE06's gaps of GaN and AlN are 8% too narrow, and the other hybrids' 5 to 16% too wide. Oxides' gaps may be further off.", "relaxation_energies": "Missed. 20 were too large by 0.17 eV on average (53% of the measured mean), as an offset and not a factor, and the other hybrids' were larger still. In GaN about 0.07 eV of that comes from how the measured ones are defined. Changes within a host were good to 28%, and those over 0.1 eV had the right sign in 96% of pairs. Ten phonon energies were 37% too low, largely as they leave out the ions beyond the cell.", "light": "Missed. All 16 energies were too low, by 0.45 eV on average (17%; DD-r²SCAN's missed by 12% and HISS's by 11%) and by up to 1.3 in ZnO, though changes over 0.2 eV within a host all had the right sign. Ten widths in GaN were within 11% on average, but their order was unreliable.", "cross_sections": "Missed badly. 30 of 44 got a value. The 16 that release under three times their relaxation energy were off by a median factor of 10, and by up to 10⁵. The other 14 were off by a median factor of about 6,000, and by up to 10¹⁰ or more, nearly all too low, as were all 7 at attractive centres.", "barriers": "Missed. The cross-sections' own had a value for only 11, which missed by 0.02 eV on average, or as much as their size. Of the 16 classical barriers on the curves, 8 were under 0.1 eV, and the rest were 0.12 to 2.3 eV. So a high barrier or a small cross-section here doesn't show that the real capture is slow."}, "known_error": "A random sample, of 69 levels of 25 defects, was repeated in HSE06 in a cell about twice as large, at one k-point. In gaps over 2 eV the levels moved by 0.3% of the gap on average, the relaxation energies by 1.5% of their mean and the barriers by 5% of theirs. In narrower gaps those were 1.3%, 7% and 27%, the last mostly in a few cases. Cross-sections typically moved under twofold, but at worst by over 10⁵ (in Ge). By the later, fuller set of those repeats, about one in nine distances between the minima, and one in seven Huang–Rhys factors, moved by 10% or more. Searching 26 crossings in all coordinates changed their barriers by about 20% of their mean, and lowered 5 by over 0.1 eV. In a small cell, VASP's HSE06 repeated 172 sums of the two relaxation energies to 0.3% of their mean in the wider gaps, and to 0.5% in the narrower. In one more it ended in another electronic state, and was 55% higher. A barrier that rests on an extended curve is rough. Searching 61 defects again, with three times the random moves, found a lower state at 7 of their 183 stable charges (4%).", "definitions": "Q is the mass-weighted distance along the straight line from the higher charge's minimum (x = 0) to the lower's (x = 1). A charge's relaxation energy is its energy at the other's structure above its own minimum. Its phonon energy is from the cell's curvature along Q about that minimum, and its Huang–Rhys factor counts the phonons in its relaxation. A barrier on the curves is the least classical energy at which the two states meet, with the carrier at its band's edge. Tunnelling or a crossing off the line can make a real activation energy far lower, and a repulsive centre's field adds to it. Marcus's is (released − λ)²/4λ, for the mean relaxation energy λ, where the two are within twofold. A capture is inverted if it releases more than the final charge's relaxation energy. Light's energies are vertical ones, between the level and that band's edge. They're given where they lie in the gap and both charges keep the carrier on the defect, and don't show that it glows. A width is at half height, for a Gaussian. It takes one vibration along the line for all those in the cell, and so is narrower than they would give wherever soft and stiff ones both take part. A cross-section is for direct capture by many phonons alone, into one final structure, and is the coefficient over √(3kT/m), with the density-of-states mass. It leaves out capture through excited or hydrogen-like states, other vibrations, Auger capture and light, so a real one can be far larger. The carrier is taken to be in its band, though many oxides trap holes by themselves. A host's atom between the sites, with an empty site beside it, has sometimes just swung aside by about 1 Å, with its bonds whole. A small v is a vacancy.", "notes_with_values_in_HSE06_unless_they_name_another_method": ["Some of these results are doubtful; see the notes after them."], "band_gap_eV": {"HSE06": 8.11, "DD-r²SCAN": 10.15, "HISS": 9.45, "r²SCAN": 7.15}, "level_above_valence_band_eV": {"HSE06": 7.3, "DD-r²SCAN": 8.48, "HISS": 7.99, "r²SCAN": 6.6}, "distance_between_the_minima_u½Å": {"HSE06": 3.44, "DD-r²SCAN": 3.54, "HISS": 3.49, "r²SCAN": 3.45}, "longest_move_of_an_atom_Å": {"HSE06": 0.36, "DD-r²SCAN": 0.37, "HISS": 0.36, "r²SCAN": 0.36}, "part_of_each_relaxation_energy_from_ions_beyond_the_cell_eV": 0.39, "states": [{"charge": -1, "net_spin_μB": 1, "structure_in_HSE06": "One Ga lies 0.80 Å from a 6-fold site of Al, with 4 O at 1.99 to 2.56 Å and 2 Al at 2.51 to 2.59 Å. A 4-fold site of O is empty, 1.11 Å from the Ga.", "relaxation_energy_eV": {"HSE06": 1.5, "DD-r²SCAN": 1.59, "HISS": 1.59, "r²SCAN": 1.49}, "phonon_energy_meV": {"HSE06": 28, "DD-r²SCAN": 29, "HISS": 29, "r²SCAN": 28}, "Huang_Rhys_factor": {"HSE06": 43.0, "DD-r²SCAN": 45.0, "HISS": 45.0, "r²SCAN": 43.0}}, {"charge": -2, "net_spin_μB": 0, "structure_in_HSE06": "One Ga lies 0.83 Å from a 4-fold site of O, with 4 O at 2.12 to 2.72 Å and 3 Al at 2.34 to 2.67 Å. A 6-fold site of Al is empty, 1.10 Å from the Ga.", "relaxation_energy_eV": {"HSE06": 1.46, "DD-r²SCAN": 1.59, "HISS": 1.59, "r²SCAN": 1.43}, "phonon_energy_meV": {"HSE06": 29, "DD-r²SCAN": 29, "HISS": 30, "r²SCAN": 29}, "Huang_Rhys_factor": {"HSE06": 40.0, "DD-r²SCAN": 45.0, "HISS": 44.0, "r²SCAN": 39.0}}], "electron_capture": {"reaction": "Ga_Al–v_O(-1) + e⁻ → Ga_Al–v_O(-2)", "centre": "repulsive", "energy_released_eV": {"HSE06": 0.82, "DD-r²SCAN": 1.67, "HISS": 1.46, "r²SCAN": 0.55}, "barrier_on_the_curves_eV": {"HSE06": 0.08, "DD-r²SCAN": 0.0, "HISS": 0.0}, "Marcus's_barrier_eV": {"HSE06": 0.07, "DD-r²SCAN": 0.0, "HISS": 0.0, "r²SCAN": 0.14}, "emitted_light_eV": {"DD-r²SCAN": 0.08}, "absorbed_light_that_frees_the_carrier_eV": {"HSE06": 2.32, "DD-r²SCAN": 3.26, "HISS": 3.05, "r²SCAN": 2.04}, "doubts_on_the_cross_section": "With the coupling at Ga_Al–v_O(-1) instead, HSE06 gives 3.6e-19 cm².", "direct_multiphonon_cross_section_at_300_K_cm²": {"HSE06": 1.1e-17, "DD-r²SCAN": 1.7e-16, "HISS": 1.5e-16, "r²SCAN": 8.3e-19}, "its_range_among_the_hybrids_in_decades": 1.2, "in_HSE06": {"coupling_eV_per_u½Å": 0.035, "coupling_taken_at": "Ga_Al–v_O(-2)", "Sommerfeld_factor_at_300_K": 0.011, "coefficient_at_300_K_cm³_per_s": 2.2e-10, "cross_section_cm²": {"150 K": 1.6e-18, "450 K": 3e-17}, "its_activation_energy_near_300_K_eV": 0.07}}, "hole_capture": {"reaction": "Ga_Al–v_O(-2) + h⁺ → Ga_Al–v_O(-1)", "centre": "attractive", "energy_released_eV": {"HSE06": 7.3, "DD-r²SCAN": 8.48, "HISS": 7.99, "r²SCAN": 6.6}, "barrier_on_the_curves_eV": {"HSE06": "over 2.5", "DD-r²SCAN": "over 2.5", "HISS": "over 2.5", "r²SCAN": "over 2.5"}, "Marcus's_barrier_eV": {"HSE06": "over 2.5", "DD-r²SCAN": "over 2.5", "HISS": "over 2.5", "r²SCAN": "over 2.5"}, "emitted_light_eV": {"HSE06": 5.79, "DD-r²SCAN": 6.89, "HISS": 6.4, "r²SCAN": 5.11}, "its_width_at_0_K_eV": {"HSE06": 0.63, "DD-r²SCAN": 0.64, "HISS": 0.65, "r²SCAN": 0.63}, "absorbed_light_that_frees_the_carrier_eV": {"DD-r²SCAN": 10.07}, "doubts_on_the_cross_section": "In HSE06 the capture releases over three times its relaxation energy, where one vibration gives far too little, and other routes usually take over. An attractive centre often captures much faster through its hydrogen-like states.", "direct_multiphonon_cross_section_at_300_K_cm²": {"HSE06": "under 1e-24", "DD-r²SCAN": "under 1e-24", "HISS": "under 1e-24", "r²SCAN": "under 1e-24"}, "in_HSE06": {"coupling_eV_per_u½Å": 0.021, "coupling_taken_at": "Ga_Al–v_O(-1)", "Sommerfeld_factor_at_300_K": 31.0}}, "agreement_between_methods": {"the_level_lies": {"in the gap's upper half": "HSE06, DD-r²SCAN, HISS and r²SCAN"}, "the_lower_barrier_on_the_curves_is": {"the electron's": "HSE06, DD-r²SCAN, HISS and r²SCAN"}, "the_electron's_capture_is": {"not inverted": "HSE06, HISS and r²SCAN", "inverted": "DD-r²SCAN"}, "the_hole's_capture_is": {"inverted": "HSE06, DD-r²SCAN, HISS and r²SCAN"}, "range_of_λ_among_the_hybrids_as_percent_of_its_mean": 7}, "atoms_in_HSE06": {"orbital_that_takes_the_carrier": "By Löwdin's projections at x = 0.5 and one k-point, which can make like atoms differ, it has 38% on Ga1 (mostly p), 20% on Al1 (mostly p), 12% on Al3 (mostly p) and 6% on O5 (mostly p), and 1% on the half of the atoms that is furthest from the defect.", "bonds_and_near_distances_that_change_most_Å_from_-1_to_-2": ["O2–Ga1 2.175 → 2.595", "O1–Ga1 1.991 → 2.140", "Al3–O7 1.891 → 1.993", "Al3–O4 2.091 → 2.190", "O8–Al1 2.018 → 2.116", "O3–Ga1 2.211 → 2.117"], "columns": "atom | place at x = 0, in Å from the defect's middle | move to x = 1, in Å | moments at x = 0 and 1, in μB | Bader charges likewise", "nearest_atoms": ["Ga1 | 0.34 0.41 -0.17 | -0.05 -0.35 0.02 | 0.29 0.00 | 0.25 -0.47", "Al1 | 0.64 -1.84 1.08 | 0.09 -0.07 -0.03 | 0.18 0.00 | 2.36 2.38", "Al2 | -1.81 -0.43 1.50 | 0.02 -0.01 -0.05 | 0.03 0.00 | 2.56 2.56", "O1 | 2.25 0.80 0.21 | 0.01 -0.03 0.01 | 0.00 0.00 | -1.63 -1.65", "Al3 | -1.81 -0.29 -1.27 | -0.01 0.11 0.02 | 0.12 0.00 | 2.51 2.47", "O2 | -0.17 2.49 0.21 | -0.02 0.09 0.00 | 0.03 0.00 | -1.66 -1.70", "O3 | 1.31 -0.34 -2.00 | -0.02 -0.01 0.04 | 0.01 0.00 | -1.67 -1.66", "O4 | -2.48 -1.63 0.18 | -0.04 -0.02 0.02 | 0.00 0.00 | -1.74 -1.74", "O5 | -1.02 0.99 -2.25 | -0.03 0.04 -0.06 | 0.08 0.00 | -1.71 -1.72", "O6 | -2.56 0.87 0.17 | -0.10 0.05 0.01 | 0.03 0.00 | -1.75 -1.76", "O7 | -1.07 -1.87 -1.99 | -0.01 0.00 0.00 | 0.01 0.00 | -1.73 -1.73", "O8 | 1.38 -0.54 2.44 | 0.05 0.00 0.07 | 0.04 0.00 | -1.74 -1.74", "O9 | 2.29 -1.71 0.20 | 0.14 -0.06 0.04 | 0.03 0.00 | -1.74 -1.75"]}, "curves_in_HSE06": {"columns": "x | Q in u½Å | the cell's energy in eV above its own minimum, of Ga_Al–v_O(-1) | of Ga_Al–v_O(-2). Brackets mark a point that the curve leaves out, as one charge's electrons are changing their state there or before it, and a dash one that wasn't obtained.", "points": ["-1.33 | -4.57 | 2.679 | –", "-1.05 | -3.61 | 1.470 | –", "-0.72 | -2.49 | 0.630 | (2.615)", "-0.36 | -1.22 | 0.143 | 1.812", "0.00 | 0.00 | 0.000 | 1.064", "0.25 | 0.86 | 0.069 | 0.622", "0.50 | 1.72 | 0.277 | 0.285", "0.75 | 2.58 | 0.623 | 0.073", "1.00 | 3.44 | 1.107 | 0.000", "1.35 | 4.63 | 2.009 | 0.147", "1.70 | 5.84 | 3.186 | 0.607", "2.06 | 7.07 | 4.651 | 1.405", "2.43 | 8.35 | 6.464 | 2.605"]}, "host_crystal": {"primitive_cell_Å": ["-4.7596 0.0000 0.0000", "2.3798 -4.1219 0.0000", "-2.3798 1.3740 4.3321"], "supercell_matrix": [[-2, -3, -1], [0, 2, -1], [3, 0, -1]], "nearest_image_Å": 12.7, "means_over_directions_in_r²SCAN": {"optical_permittivity": 3.1, "static_permittivity": 10.1, "mean_longitudinal_optical_phonon_meV": 108}, "masses_of_one_band_and_valley_in_HSE06": {"electron": {"density_of_states": 0.38, "harmonic_mean": 0.38}, "hole": {"density_of_states": 2.1, "harmonic_mean": 0.9}}}, "notes_on_the_results": {"notes_with_values_in_HSE06_unless_they_name_another_method": ["At the other charge's structure Ga_Al–v_O(-2) has a lower electronic state than the one whose values are given: by 0.05 eV in r²SCAN (net spin 0 μB)."]}, "run_times": ["HSE06 relaxation and search for lower electronic states in our DFT code, 3 runs (189 atoms): 19 to 25 s each on one H100.", "HSE06 in our DFT code: both charges' relaxations, the points of both curves, and the searches for lower electronic states (189 atoms): 160 s on one H100.", "HSE06 relaxation of the perfect supercell, and band edges in the primitive cell, in our DFT code (190 atoms): 22 s on one H200.", "HSE06 electron–phonon couplings with the band edges in our DFT code (189 atoms): 110 s on one H100.", "DD-r²SCAN in our DFT code: both charges' relaxations, the points of both curves, and the searches for lower electronic states (189 atoms): 233 s on one H100.", "DD-r²SCAN relaxation of the perfect supercell, and band edges in the primitive cell, in our DFT code (190 atoms): 14 s on one H200.", "HISS in our DFT code: both charges' relaxations, the points of both curves, and the searches for lower electronic states (189 atoms): 230 s on one H100.", "HISS relaxation of the perfect supercell, and band edges in the primitive cell, in our DFT code (190 atoms): 28 s on one H200.", "r²SCAN in our DFT code: both charges' relaxations, the points of both curves, and the searches for lower electronic states (189 atoms): 738 s on 32 vCPUs (AMD EPYC 9755).", "r²SCAN relaxation of the perfect supercell, and band edges in the primitive cell, in our DFT code (190 atoms): 12 s on 32 vCPUs (AMD EPYC)."]}